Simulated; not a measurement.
{"material": "amorphous Si₂N₂O", "defect": "interstitial Mg", "method": "These results are calculated by density functional theory, in the hybrid HSE06 unless a key names another functional. The film is modelled by 6 periodic cells, with no surface, which were chosen from 32 for a low energy, a wide gap and few dangling bonds. First the learned potential PET-MAD-S 1.6 quenched 1 from the melt at about 60 K/ps, with springs to keep hot anions from pairing; learned NEP potentials quenched 5 from the melt at about 4 K/ps and a chosen density, with springs against gas molecules, and the learned PET-MAD-S 1.6 annealed those. r²SCAN then aged each by keeping whichever of over 100 local disturbances lowered it, and r²SCAN+rVV10 relaxed it to zero stress. Plain r²SCAN then relaxed its atoms once more. Each site is a random hollow of a cell. The film only relaxes about the defect, and isn't melted or annealed with it, so an impurity that was there during growth may be bonded otherwise. The search can move the defect by a bond or more, and to another place at each charge. Our plane-wave PAW DFT code relaxed each charge at fixed volume and spin, first in r²SCAN (500 eV) from distorted starts and from the neighbouring charges' structures, and then in HSE06 (450 eV) from the best of those, at the k-point (¼, ¼, ¼), with Γ too for the band edges. Spin–orbit coupling and zero-point motion are left out. Charged cells have Kumagai and Oba's correction, and vertical levels that of Gake et al., both in our own code, with the film's dielectric constants from perturbation theory in r²SCAN, at Γ in one to three of its cells.", "known_error": "In our tests, mostly on vacancies, H and main-group guests in oxides and nitrides, a site's thermodynamic level in HSE06 moved by 0.05 eV in VASP at the same structures (root mean square), by 0.2 in a cell four times as large, and by 0.2 with 60% more starts, which moved a mean of six sites by 0.1. Most hardly moved, and a few by 1 eV or more. Those starts moved HSE06's vertical levels by 0.4 eV, and formation energies in both HSE06 and r²SCAN by 0.2, apart from two sites in Si₃N₄. Where we compared them, HSE06's gaps of such cells lay from about 1.5 eV under measured ones (SiO₂ and AlN) to about 1 over (Nb₂O₅), so whether a level near an edge is in a real film's gap isn't settled.", "check_against_measurements": "We found no measured level of an identified defect in an amorphous nitride. In HSE06, eleven vertical levels in amorphous oxides were 0.9 eV from measured absorption, photoemission and detrapping energies (root mean square), which misses our bar of 0.6, though an absorption also has the attraction that these leave out. The error in a change was 1.2 eV, against 2.1 for predicting none. HSE06's thermodynamic levels in two silicate glasses failed against redox potentials in melts: under 80% of pairs were in order, and changes were worse than predicting none. A melt compensates each charge and these cells don't, and the errors follow the defect's charge, by about 1 eV for each unit.", "definitions": "A level is the Fermi level at which two relaxed charges are equal in energy, whatever barrier lies between them. A vertical level keeps the atoms of its first charge, and has no attraction between electron and hole. Each method's edges are its own highest filled and lowest empty levels of the same cell with nothing added. They can be tail states, and they and the film's own traps can lie on the miscoordinated atoms that a fast quench leaves. U is the level at which a charge gains an electron less that at which it loses one. It is given only at sites where every carrier is on or beside the defect, and the spin on the Mg changes in both steps with no bond between anions made or broken, so its mean needn't be the difference of the mean levels. A carrier counts as spread if under about half of it lies in a sphere of 15 atoms' volume. So small a cell can't hold a shallow, hydrogen-like state. A state with no unpaired electron is spin-restricted. Each method has its own state of each charge, which is the lowest that it found, except that one with a spread carrier has to be 0.7 eV lower to count, and one with a carrier trapped elsewhere 0.5 eV. Charges that weren't tried can be lower, as the film itself can trap further carriers. A bond is any contact within 0.45 Å of the covalent radii's sum that no third atom bridges at over 80°. Formation energies have the Fermi level at the method's own valence edge, and exchange atoms with hcp Mg. They leave out what the glass itself gained, where undoing the defect shows a gain. If the Mg held all the change, its formal valence would be the charge. An atom's spin or share is that in its Voronoi cell.", "charges_tried": ["+2", "+1", "0"], "site": "2 of 6", "place_angstrom": [1.77, 1.34, 6.35], "the_host_cells_atoms_by_number_of_bonds_in_r2scan": {"N": {"3": 44}, "O": {"2": 21, "3": 1}, "Si": {"4": 43, "5": 1}}, "structure_before_relaxing_made_from_the_r2scan_host": {"lattice_angstrom": [[11.263, -0.016, 0.034], [-0.017, 10.903, 0.056], [0.034, 0.056, 10.665]], "positions_angstrom": {"N1": [6.02, 0.72, 3.54], "N2": [8.65, 7.94, 7.77], "N3": [4.71, 7.51, 4.01], "N4": [7.74, 3.04, 8.18], "N5": [6.32, 3.41, 5.76], "N6": [2.37, 7.29, 5.45], "N7": [6.5, 10.7, 0.97], "N8": [9.62, 5.68, 1.91], "N9": [10.69, 3.6, 8.2], "N10": [6.73, 6.62, 5.93], "N11": [1.25, 10.53, 1.09], "N12": [2.36, 8.03, 0.31], "N13": [1.79, 3.39, 8.07], "N14": [4.74, 6.95, 9.86], "N15": [2.64, 7.97, 8.29], "N16": [6.69, 5.69, 8.48], "N17": [4.61, 8.49, 6.54], "N18": [7.08, 6.24, 0.83], "N19": [3.99, 10.61, 2.2], "N20": [11.16, 1.14, 9.6], "N21": [6.16, 3.87, 10.51], "N22": [10.05, 3.63, 3.53], "N23": [0.13, 8.1, 6.72], "N24": [7.45, 0.67, 6.04], "N25": [9.88, 1.01, 4.5], "N26": [3.45, 3.3, 0.99], "N27": [0.91, 2.76, 0.24], "N28": [10.05, 10.53, 7.37], "N29": [9.3, 9.41, 5.38], "N30": [0.41, 9.38, 9.29], "N31": [7.08, 8.58, 10.02], "N32": [9.05, 10.04, 9.87], "N33": [0.37, 3.45, 5.36], "N34": [3.88, 5.75, 7.33], "N35": [4.93, 4.99, 4.56], "N36": [2.87, 6.47, 2.73], "N37": [0.07, 6.18, 4.13], "N38": [4.34, 9.75, 10.13], "N39": [4.14, 2.52, 3.79], "N40": [4.3, 4.11, 8.98], "N41": [4.5, 10.82, 5.25], "N42": [9.05, 2.83, 6.14], "N43": [6.81, 9.15, 4.66], "N44": [0.33, 7.7, 1.61], "O45": [0.87, 5.58, 6.73], "O46": [2.13, 9.99, 6.81], "O47": [8.67, 4.71, 10.08], "O48": [5.34, 8.25, 1.4], "O49": [2.15, 9.01, 3.32], "O50": [10.62, 1.09, 1.84], "O51": [9.45, 7.24, 10.31], "O52": [1.65, 5.37, 0.57], "O53": [4.24, 11.06, 7.78], "O54": [6.55, 0.19, 8.98], "O55": [9.15, 7.69, 3.39], "O56": [7.66, 3.94, 2.01], "O57": [3.64, 3.22, 6.32], "O58": [5.13, 4.85, 2.14], "O59": [8.9, 5.35, 7.1], "O60": [8.79, 10.11, 2.89], "O61": [8.21, 1.54, 2.19], "O62": [2.38, 0.68, 3.57], "O63": [4.5, 1.57, 9.88], "O64": [5.68, 2.27, 1.63], "O65": [7.86, 5.13, 4.17], "O66": [1.39, 3.97, 2.74], "Si67": [9.17, 3.78, 7.54], "Si68": [4.98, 9.83, 1.1], "Si69": [5.76, 7.96, 5.31], "Si70": [3.78, 10.08, 6.59], "Si71": [7.27, 4.25, 9.29], "Si72": [7.35, 10.28, 10.2], "Si73": [10.47, 6.95, 2.75], "Si74": [2.31, 10.43, 2.49], "Si75": [4.16, 0.69, 3.67], "Si76": [7.44, 2.35, 6.53], "Si77": [3.55, 8.22, 9.74], "Si78": [7.74, 6.49, 7.34], "Si79": [1.84, 6.79, 1.35], "Si80": [8.65, 8.37, 9.45], "Si81": [8.77, 5.95, 0.44], "Si82": [2.97, 7.76, 3.92], "Si83": [6.52, 4.7, 1.21], "Si84": [4.6, 3.12, 10.29], "Si85": [6.26, 10.78, 5.0], "Si86": [4.7, 3.4, 5.12], "Si87": [1.82, 3.86, 1.15], "Si88": [3.39, 7.29, 6.86], "Si89": [8.44, 8.99, 4.02], "Si90": [8.8, 4.58, 2.96], "Si91": [10.44, 10.63, 9.03], "Si92": [3.3, 4.08, 7.65], "Si93": [0.54, 2.77, 9.19], "Si94": [6.69, 1.04, 2.08], "Si95": [9.17, 0.13, 5.87], "Si96": [4.92, 0.19, 9.16], "Si97": [4.42, 5.98, 3.3], "Si98": [4.96, 5.7, 8.7], "Si99": [6.57, 5.06, 5.15], "Si100": [0.39, 1.11, 0.57], "Si101": [9.43, 0.71, 2.86], "Si102": [6.05, 7.44, 0.16], "Si103": [0.29, 4.42, 3.88], "Si104": [0.62, 4.0, 6.96], "Si105": [0.92, 8.96, 0.34], "Si106": [0.73, 6.83, 5.68], "Si107": [1.29, 8.92, 7.8], "Si108": [9.85, 8.82, 6.84], "Si109": [4.48, 3.11, 2.29], "Si110": [10.15, 2.64, 4.91], "Mg111": [1.77, 1.34, 6.35]}}, "gap_in_hse06_ev": 4.63, "gap_in_r2scan_ev": 3.67, "levels": [{"charges": "+2/+1", "above_valence_edge_in_hse06_ev": 2.83, "below_conduction_edge_in_hse06_ev": 1.8, "above_valence_edge_in_r2scan_ev": 2.03, "notes_on_hse06": ["Here a carrier lies mainly on the film's atoms beyond the defect's first neighbours at charge +1, in a trap that the film has anyway or that the defect made."]}, {"charges": "+1/0", "above_valence_edge_in_hse06_ev": 2.73, "below_conduction_edge_in_hse06_ev": 1.9, "above_valence_edge_in_r2scan_ev": 2.1, "notes_on_hse06": ["Here a carrier lies mainly on the film's atoms beyond the defect's first neighbours at charge +1, in a trap that the film has anyway or that the defect made."]}, {"charges": "+2/0", "above_valence_edge_in_hse06_ev": 2.78, "below_conduction_edge_in_hse06_ev": 1.85, "above_valence_edge_in_r2scan_ev": 2.07}], "vertical_levels": [{"from_charge": "0", "to_charge": "+1", "above_valence_edge_in_hse06_ev": 0.54, "below_conduction_edge_in_hse06_ev": 4.08}], "states_in_hse06": [{"charge": "+2", "unpaired_electrons": 0, "lowest_of_the_charges_tried_at_fermi_levels": "below 2.78 eV", "formation_energy_in_r2scan_ev": -4.46, "correction_included_in_hse06_ev": 1.41, "bonds_of_the_added_Mg": "O at 1.92, N at 2.11, N at 2.13, O at 2.27, O at 2.37 Å", "other_minima": [{"uncorrected_energy_over_this_in_hse06_ev": 0.36, "unpaired_electrons": 0}], "unpaired_electrons_tried_in_either_method": [0], "starts": {"HSE06": 2, "r²SCAN": 12}, "largest_force_ev_per_angstrom": 0.015, "relaxed_positions_of_atoms_that_moved_over_0.15_angstrom": {"O57": [3.5, 3.26, 6.16], "O66": [1.43, 3.82, 2.85], "Si75": [4.31, 0.63, 3.64], "Mg111": [2.1, 2.37, 4.47]}}, {"charge": "+1", "unpaired_electrons": 1, "carriers": "some trapped elsewhere in the film", "formation_energy_in_r2scan_ev": -2.43, "correction_included_in_hse06_ev": 0.54, "bonds_of_the_added_Mg": "O at 1.86, N at 2.09, N at 2.11, O at 2.40, O at 2.43 Å", "atoms_with_most_spin": [{"atom": "Si109", "spin": 0.53, "from_the_added_atom_angstrom": 3.1, "bonds": "O at 1.64, N at 1.70, N at 1.78 Å"}, {"atom": "N26", "spin": 0.13, "from_the_added_atom_angstrom": 4.0, "bonds": "Si at 1.70, Si at 1.72, Si at 1.77 Å"}], "other_minima": [{"uncorrected_energy_over_this_in_hse06_ev": 0.57, "unpaired_electrons": 1, "carriers": "on or beside the defect"}], "unpaired_electrons_tried_in_either_method": [1], "starts": {"HSE06": 3, "r²SCAN": 20}, "largest_force_ev_per_angstrom": 0.03, "relaxed_positions_of_atoms_that_moved_over_0.15_angstrom": {"N1": [6.23, 0.64, 3.63], "N18": [7.16, 6.26, 0.71], "N19": [3.96, 10.61, 2.38], "N26": [3.52, 3.51, 0.98], "N35": [5.03, 4.86, 4.28], "N39": [4.01, 2.23, 3.82], "N41": [4.64, 10.77, 5.38], "O52": [1.52, 5.38, 0.66], "O56": [7.49, 4.02, 2.13], "O57": [3.53, 3.3, 6.09], "O58": [5.09, 5.46, 1.82], "O62": [1.8, 0.64, 3.58], "O64": [5.55, 2.13, 1.69], "Si74": [2.19, 10.45, 2.58], "Si75": [4.53, 0.52, 3.78], "Si83": [6.43, 4.82, 1.22], "Si85": [6.42, 10.71, 5.14], "Si86": [4.75, 3.34, 4.96], "Si109": [3.95, 2.25, 2.04], "Mg111": [2.03, 2.25, 4.49]}}, {"charge": "0", "unpaired_electrons": 0, "carriers": "on or beside the defect", "lowest_of_the_charges_tried_at_fermi_levels": "above 2.78 eV", "formation_energy_in_r2scan_ev": -0.33, "bonds_of_the_added_Mg": "N at 2.03, N at 2.25, O at 2.29, O at 2.33 Å", "shortest_new_or_shortened_unbridged_contacts_between_the_films_cations": ["Si92–Si104 at 2.32 Å"], "other_minima": [{"uncorrected_energy_over_this_in_hse06_ev": 0.18, "unpaired_electrons": 0}], "unpaired_electrons_tried_in_either_method": [0, 2], "starts": {"HSE06": 2, "r²SCAN": 43}, "largest_force_ev_per_angstrom": 0.009, "relaxed_positions_of_atoms_that_moved_over_0.15_angstrom": {"N9": [10.85, 3.79, 8.37], "N13": [1.41, 2.28, 7.69], "N20": [10.88, 1.06, 9.78], "N21": [6.03, 3.93, 10.41], "N27": [0.96, 2.65, 0.12], "N33": [0.59, 3.34, 5.28], "N34": [4.04, 5.86, 7.2], "N40": [4.04, 4.19, 8.88], "N42": [9.21, 2.85, 6.25], "O45": [0.47, 5.53, 6.63], "O50": [10.71, 1.17, 2.0], "O62": [2.39, 0.63, 3.79], "Si67": [9.34, 3.85, 7.64], "Si84": [4.46, 3.19, 10.15], "Si92": [3.15, 4.33, 7.4], "Si93": [0.44, 2.46, 9.06], "Si104": [0.89, 3.94, 7.06], "Mg111": [1.97, 1.66, 5.84]}}]}